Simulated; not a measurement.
{"formula": "Na2CeCdSe4", "space_group": "P2/m", "property": "refractive index and optical absorption", "method": {"name": "r²SCAN+rVV10 by independent particles, moved to HSE06's gap, without excitons, local fields, phonons or spin–orbit coupling", "program": "dft", "known_error": "In our tests on 54 crystals with direct gaps over 1.2 eV, it missed the refractive index measured below the gap by 3% on average, while Abbe numbers were about a quarter too high, and absorption near the edge was often only half the measured."}, "notes": ["r²SCAN+rVV10 misplaces the f levels of Ce, so the transitions from or to them are unreliable.", "The onsets share the error of HSE06's gap. In our three tests on gaps that end in an empty f level, HSE06 without spin–orbit coupling lay 0 to 1.1 eV above the measured optical gap.", "Coordinates of k are in the reciprocal axes of the conventional cell.", "The remaining notes are on the crystal's structure and ground state.", "r²SCAN leaves the 4f electron of trivalent Ce at the Fermi level, which can make an insulator a metal. A partly filled 4f shell has several states in r²SCAN, and a calculation can end in one that is up to 0.1 eV per atom above the lowest."], "caution": "Some of these results are doubtful; see the notes after them.", "values": {"refractive_index_at_long_wavelengths": 2.64, "electronic_permittivity": 6.98, "refractive_index_at_589_nm": 2.97, "refractive_index_at_589_nm_by_polarisation": {"at 45° from a": 2.86, "at 25° from c": 3.07, "along b": 3.0}, "birefringence_at_long_wavelengths": 0.264, "birefringence_at_589_nm": 0.206, "abbe_number": null, "onset_of_direct_absorption_at_1_per_μm_eV": 1.59, "onset_above_band_gap_eV": 0.1, "onset_of_direct_absorption_at_10_per_μm_eV": 1.93, "direct_absorption_at_589_nm_per_μm": 15, "efficiency_of_an_ideal_solar_cell_0.5_μm_thick_by_direct_absorption_percent": 28.6}, "structure": {"cell": {"a": 6.992, "b": 4.152, "c": 7.318, "beta": 109.71}, "sites": [["Na", "1a", 0, 0, 0], ["Na", "1e", 0.5, 0.5, 0], ["Ce", "1f", 0, 0.5, 0.5], ["Cd", "1g", 0.5, 0, 0.5], ["Se", "2m", 0.2398, 0, 0.7393], ["Se", "2n", 0.259, 0.5, 0.2733]], "relaxed_in": "r²SCAN+rVV10", "starting_structure": "a calculated one from the Alexandria database"}, "ground_state": {"method": "r²SCAN+rVV10", "program": "dft", "energy_above_hull_meV_per_atom": 28, "magnetic_order": "none"}, "notes_on_the_results": {"notes": ["Every transition is moved up by 0.72 eV, which makes the least direct gap 1.51 eV, as in HSE06. The band gap in HSE06 is 1.49 eV, and without phonons nothing is absorbed between the two.", "The transition across r²SCAN+rVV10's least direct gap, at the zone-boundary point k = (0, 0.5, 0), is forbidden or nearly so: its Kane energy 2|p|²/m is under 0.01 eV. The first transition at that point whose mean Kane energy is 1 eV or more lies 2.94 eV higher.", "Some polarisation reaches 1 per μm at 1.56 eV, and at 1.65 eV all of them do, a spread of 0.08 eV. The first polarisation lies along b and the last at 8° from c, 90° apart.", "Up to 9 eV, the mean ε₂, smoothed by 0.1 eV, has peaks of 4.3 at 2.6 eV, 5.9 at 4.5 eV and 9.1 at 6.9 eV.", "Light of 589 nm lies above the direct gap, so the index there is the real part of a complex one, which we haven't tested and which can change fast with the wavelength. The mean index doesn't rise from 656 nm to 486, where it is 3.16 and 2.76, so it has no Abbe number.", "Sunlight (AM1.5G) offers 29.4 mA/cm² above the band gap of 1.49 eV, of which a film 500 nm thick on a mirror, with no reflection at its front, absorbs 26.1. With only the radiative loss of a perfect absorber with that gap, a film's efficiency would be 28.6%.", "Spin–orbit coupling, which is left out, narrows the least direct gap by 0.11 eV, and may move the onsets by as much.", "The remaining notes are on the crystal's structure and ground state.", "At its size, the gap in r²SCAN+rVV10 is typically 20 to 40% too narrow, by our tests, and can be under half the real one.", "Its Ce comes out tetravalent, with no moment, which is doubtful in a compound without N, O, F or Cl: in our tests Ce was trivalent in all 30 such compounds that had a gap and a measured structure, though most of their formulas ask for that. So the real crystal, if it exists, may have moments on Ce, and then a narrower gap or none, whatever the method's usual error."]}, "run_times": {"this_property": ["HSE06 single point with band energies (8 atoms, 80 k-points, bands at 6 k-points): 2.4 min on 16 vCPUs (Intel Xeon).", "r²SCAN+rVV10 single point with independent-particle optics (8 atoms, 168 k-points, 84-point k-mesh for the optics, 106 bands, k·p interpolation between the k-points): 1.9 min on 4 vCPUs (Intel Xeon).", "r²SCAN+rVV10 single point with independent-particle optics (8 atoms, 168 k-points, 1 k-point for the optics, 25 empty bands): 84 s on 4 vCPUs (Intel Xeon).", "Together these used 51 vCPU-minutes."]}}